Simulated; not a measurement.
{"formula": "V2O2F3", "space_group": "P-1", "property": "electronic permittivity and Born charges", "method": {"name": "HSE06 perturbation theory, with the ions held, on the structure from r²SCAN+U (U = 1 eV on V), in its magnetic order and averaged over that order's domains", "program": "dft", "known_error": "In our tests of HSE06 on 15 magnetic insulators, beside four in which it gave no value or didn't finish, the electronic permittivity was typically 6% from the measured one, and no crystal's mean error was much over 10%, except in two compounds of Eu, whose values were 20 and 51% too high."}, "notes": ["The indices and the reflectance, at normal incidence, hold well below the gap and above the vibrations, and the polarisability is by Clausius and Mossotti's relation. A single permittivity is a mean over directions, and the single index and the reflectance follow from the mean electronic permittivity. The principal indices are listed lowest first, and the birefringence is their spread.", "Tensors have x along a and y in the plane of a and b, and a Born tensor is that of the atom at its site's listed position, with a row for each direction of the field. An element's sites are numbered in the structure's order.", "The structure's stability wasn't tested in HSE06.", "The remaining notes are on the crystal's structure and ground state.", "In our tests on five chlorides and bromides, the gap in r²SCAN with a U was up to 1.5 eV too narrow. We have tested no fluoride, whose gap may be several eV too narrow.", "r²SCAN+U can choose the wrong magnetic order, or give one to a crystal that really has none.", "With a U, an order of the d orbitals can distort a crystal far more than it really does."], "caution": "Some of these results are doubtful; see the notes after them.", "values": {"electronic_permittivity": 4.3, "refractive_index": 2.07, "principal_refractive_indices": [1.898, 2.03, 2.276], "birefringence": 0.377, "reflectance_below_the_gap": 0.122, "electronic_polarisability_Å3_per_formula_unit": 9.45, "electronic_permittivity_tensor": [[4.42, -0.47, 0.02], [-0.47, 4.87, -0.11], [0.02, -0.11, 3.61]], "born_charges_e": [{"site": "V1", "mean": 4.83, "tensor": [[4.82, -0.8, 0.24], [-1.12, 5.48, 0.34], [-0.05, -0.01, 4.18]]}, {"site": "V2", "mean": 3.84, "tensor": [[4.25, 0.08, -0.43], [0.6, 4.07, -0.49], [-0.01, -0.22, 3.2]]}, {"site": "O1", "mean": -2.14, "tensor": [[-2.21, -0.66, 1.1], [-1.09, -2.71, -0.47], [0.61, 0.01, -1.5]]}, {"site": "O2", "mean": -2.36, "tensor": [[-2.73, 1.47, -0.84], [2.1, -3.09, 0.52], [-0.42, 0.06, -1.27]]}, {"site": "F1", "mean": -1.43, "tensor": [[-0.61, 0.03, 0.03], [-0.12, -0.61, 0.16], [0.03, 0.27, -3.06]]}, {"site": "F2", "mean": -1.41, "tensor": [[-1.77, -1.1, -0.06], [-1.05, -1.74, -0.02], [-0.09, -0.11, -0.72]]}, {"site": "F3", "mean": -1.33, "tensor": [[-1.76, 0.98, -0.03], [0.68, -1.39, -0.04], [-0.07, -0.01, -0.83]]}]}, "structure": {"cell": {"a": 4.674, "b": 5.355, "c": 6.579, "alpha": 102.29, "beta": 109.56, "gamma": 90.17}, "sites": [["V", "2i", 0.0643, 0.2159, 0.1902], ["V", "2i", 0.3929, 0.2809, 0.7957], ["O", "2i", 0.1298, 0.1216, 0.9091], ["O", "2i", 0.2635, 0.6239, 0.9031], ["F", "2i", 0.0907, 0.241, 0.4927], ["F", "2i", 0.3359, 0.5304, 0.2997], ["F", "2i", 0.4531, 0.0405, 0.2932]], "relaxed_in": "r²SCAN+U (U = 1 eV on V)", "starting_structure": "a guess, made by putting other elements into another crystal's structure, and relaxing or resizing it with learned potentials"}, "ground_state": {"method": "r²SCAN+U", "program": "dft", "energy_above_hull_meV_per_atom": 8, "magnetic_order": "ferromagnetic"}, "notes_on_the_results": {"notes": ["Where the gap without exact exchange is narrow or closed, as it is here, HSE06's electronic permittivity can be far off.", "The remaining notes are on the crystal's structure and ground state.", "The crystal's relaxation began in space group C2/c with 14 atoms in the primitive cell, and didn't keep that symmetry."]}, "run_times": {"this_property": ["HSE06 single point (14 atoms, 48 k-points, spin-polarised): 12 min on 16 vCPUs (AMD EPYC).", "HSE06 DFPT permittivity and Born charges with their ground state (14 atoms, 48 k-points, further k-points of its own for the field's response, spin-polarised): 4.6 min on 32 vCPUs (AMD EPYC).", "Together these used 5.6 vCPU-hours."]}}